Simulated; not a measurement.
{"material": "amorphous Ga₀.₉Ta₀.₁O₁.₆ on 4H-SiC", "family": "amorphous insulators on GaN and silicon carbide", "design": {"channel": "4H-SiC", "host": "Ga", "guest": "Ta", "share": 0.1, "nitrogen": 0}, "what": "one periodic stack of amorphous Ga₀.₉Ta₀.₁O₁.₆ and 4H-SiC(0001), with two interfaces", "formula": "Ga38Ta4C120H24O79Si120", "method": "Quenched from the melt with the learned potential PET-MAD, and partly relaxed in r²SCAN with the channel's inner planes held. The barriers use this stack's line-up, HSE06 edges for the channel, and dielectric-dependent PBE0 edges for the vibrating glass. The channel is two mirrored halves, whose backs are capped with hydrogen and face each other across a gap.", "check_against_measurements": {"summary": "Barriers for holes were compared with 18 photoemission values from three groups, mostly of simple oxides on GaN. A change of insulator within one group's values was 0.63 eV off, against 1.03 eV for predicting no change, but among the metal oxides alone it was hardly better than predicting no change. Barriers for electrons failed the same check (1.6 eV off, no better than no change), and oxynitrides, the interface's own dipole and the other properties are unchecked.", "properties": {"barrier for holes": {"bar": "missed, with an error in a change of 0.63 eV, where 0.5 was allowed and predicting no change gives 1.03", "least_change_taken_as_resolved": "0.65 eV"}}, "failed": {"barrier for electrons": "an error in a change of 1.63 eV, against a bar of 0.50 and 1.60 for predicting no change"}}, "known_limit": "Against 12 measured cases on GaN and SiC, ten of this method's conduction edges were within about 0.8 eV, as often high as low. MgO's was about 3 eV too low, and that of an oxide of Al and Ti 1.5 eV too high. So a change in the barrier for electrons between insulators was no better than predicting none.", "caveats": ["By our own rule, a cell is partly crystallised if its cations' strongest Bragg peak is over half a perfect crystal's. Glassy ones have 0.15 to 0.4 of it, and some lie between.", "The hybrid's gaps of these glasses can miss those of real films by about 2 eV either way. Silica's is 9.9 eV against a measured 8.9 (Afanas'ev and Stesmans, 2000), and MgO's barriers on GaN are 2.3 eV for holes and 0.1 for electrons, against a measured 1.2 and 2.8 (Supardan and colleagues, 2019)."], "quench_ps": 14.1, "partly_crystallised": false, "strongest_bragg_peak_of_the_cations": 0.188, "barriers_ev": {"electrons": -1.131, "holes": 2.992}, "r2scan_gap_at_one_k_point_ev": 1.469, "largest_force_left_ev_angstrom": 0.074, "structure_from_learned_potential": {"lattice_angstrom": [[9.228, 5.328, 0.0], [-9.228, 5.328, 0.0], [0.0, 0.0, 45.17]], "sites_fractional": [["Si", 0.0011, 0.5028, 0.6057], ["Si", 0.1685, 0.8385, 0.6083], ["Si", 0.9988, 0.0048, 0.6079], ["Si", 0.1655, 0.3338, 0.6069], ["Si", 0.3311, 0.6663, 0.6061], ["Si", 0.3411, 0.1727, 0.6088], ["Si", 0.5027, 0.501, 0.6062], ["Si", 0.6638, 0.8307, 0.6063], ["Si", 0.5013, 0.9992, 0.6065], ["Si", 0.6709, 0.3383, 0.6048], ["Si", 0.8336, 0.6687, 0.6069], ["Si", 0.8312, 0.1685, 0.6067], ["C", 0.1671, 0.6706, 0.5929], ["C", 0.3348, 0.003, 0.5938], ["C", 0.1697, 0.1686, 0.5942], ["C", 0.3333, 0.5, 0.5933], ["C", 0.4986, 0.8315, 0.5922], ["C", 0.5026, 0.3359, 0.5922], ["C", 0.668, 0.6676, 0.5923], ["C", 0.8309, 0.0006, 0.5933], ["C", 0.6666, 0.1684, 0.5925], ["C", 0.8368, 0.5047, 0.5921], ["C", 0.0007, 0.8371, 0.5942], ["C", 0.9997, 0.3341, 0.5924], ["Si", 0.1668, 0.6678, 0.5511], ["Si", 0.3333, 0.0006, 0.5517], ["Si", 0.1674, 0.1669, 0.5518], ["Si", 0.3331, 0.4998, 0.5512], ["Si", 0.4995, 0.8328, 0.5508], ["Si", 0.4999, 0.3333, 0.5508], ["Si", 0.6669, 0.6668, 0.5508], ["Si", 0.8329, 0.0001, 0.5513], ["Si", 0.6666, 0.1667, 0.5509], ["Si", 0.834, 0.5011, 0.5506], ["Si", 0.0002, 0.8342, 0.5517], ["Si", 0.9999, 0.3332, 0.5509], ["C", 0.1667, 0.5, 0.5371], ["C", 0.3333, 0.8333, 0.5371], ["C", 0.1667, 1.0, 0.5371], ["C", 0.3333, 0.3333, 0.5371], ["C", 0.5, 0.6667, 0.5371], ["C", 0.5, 0.1667, 0.5371], ["C", 0.6667, 0.5, 0.5371], ["C", 0.8333, 0.8333, 0.5371], ["C", 0.6667, 1.0, 0.5371], ["C", 0.8333, 0.3333, 0.5371], ["C", 0.0, 0.6667, 0.5371], ["C", 0.0, 0.1667, 0.5371], ["Si", 0.1667, 0.5, 0.4952], ["Si", 0.3333, 0.8333, 0.4952], ["Si", 0.1667, 1.0, 0.4952], ["Si", 0.3333, 0.3333, 0.4952], ["Si", 0.5, 0.6667, 0.4952], ["Si", 0.5, 0.1667, 0.4952], ["Si", 0.6667, 0.5, 0.4952], ["Si", 0.8333, 0.8333, 0.4952], ["Si", 0.6667, 1.0, 0.4952], ["Si", 0.8333, 0.3333, 0.4952], ["Si", 0.0, 0.6667, 0.4952], ["Si", 0.0, 0.1667, 0.4952], ["C", 0.1667, 0.6667, 0.4812], ["C", 0.3333, 0.0, 0.4812], ["C", 0.1667, 0.1667, 0.4812], ["C", 0.3333, 0.5, 0.4812], ["C", 0.5, 0.8333, 0.4812], ["C", 0.5, 0.3333, 0.4812], ["C", 0.6667, 0.6667, 0.4812], ["C", 0.8333, 0.0, 0.4812], ["C", 0.6667, 0.1667, 0.4812], ["C", 0.8333, 0.5, 0.4812], ["C", 0.0, 0.8333, 0.4812], ["C", 0.0, 0.3333, 0.4812], ["Si", 0.1667, 0.6667, 0.4395], ["Si", 0.3333, 0.0, 0.4395], ["Si", 0.1667, 0.1667, 0.4395], ["Si", 0.3333, 0.5, 0.4395], ["Si", 0.5, 0.8333, 0.4395], ["Si", 0.5, 0.3333, 0.4395], ["Si", 0.6667, 0.6667, 0.4395], ["Si", 0.8333, 0.0, 0.4395], ["Si", 0.6667, 0.1667, 0.4395], ["Si", 0.8333, 0.5, 0.4395], ["Si", 0.0, 0.8333, 0.4395], ["Si", 0.0, 0.3333, 0.4395], ["C", 1.0, 0.5, 0.4257], ["C", 0.1667, 0.8333, 0.4257], ["C", 0.0, 0.0, 0.4257], ["C", 0.1667, 0.3333, 0.4257], ["C", 0.3333, 0.6667, 0.4257], ["C", 0.3333, 0.1667, 0.4257], ["C", 0.5, 0.5, 0.4257], ["C", 0.6667, 0.8333, 0.4257], ["C", 0.5, 1.0, 0.4257], ["C", 0.6667, 0.3333, 0.4257], ["C", 0.8333, 0.6667, 0.4257], ["C", 0.8333, 0.1667, 0.4257], ["Si", 1.0, 0.5, 0.3837], ["Si", 0.1667, 0.8333, 0.3837], ["Si", 0.0, 0.0, 0.3837], ["Si", 0.1667, 0.3333, 0.3837], ["Si", 0.3333, 0.6667, 0.3837], ["Si", 0.3333, 0.1667, 0.3837], ["Si", 0.5, 0.5, 0.3837], ["Si", 0.6667, 0.8333, 0.3837], ["Si", 0.5, 1.0, 0.3837], ["Si", 0.6667, 0.3333, 0.3837], ["Si", 0.8333, 0.6667, 0.3837], ["Si", 0.8333, 0.1667, 0.3837], ["C", 0.1667, 0.6667, 0.3698], ["C", 0.3333, 0.0, 0.3698], ["C", 0.1667, 0.1667, 0.3698], ["C", 0.3333, 0.5, 0.3698], ["C", 0.5, 0.8333, 0.3698], ["C", 0.5, 0.3333, 0.3698], ["C", 0.6667, 0.6667, 0.3698], ["C", 0.8333, 0.0, 0.3698], ["C", 0.6667, 0.1667, 0.3698], ["C", 0.8333, 0.5, 0.3698], ["C", 0.0, 0.8333, 0.3698], ["C", 0.0, 0.3333, 0.3698], ["H", 0.1667, 0.6667, 0.3461], ["H", 0.3333, 0.0, 0.3461], ["H", 0.1667, 0.1667, 0.3461], ["H", 0.3333, 0.5, 0.3461], ["H", 0.5, 0.8333, 0.3461], ["H", 0.5, 0.3333, 0.3461], ["H", 0.6667, 0.6667, 0.3461], ["H", 0.8333, 0.0, 0.3461], ["H", 0.6667, 0.1667, 0.3461], ["H", 0.8333, 0.5, 0.3461], ["H", 0.0, 0.8333, 0.3461], ["H", 0.0, 0.3333, 0.3461], ["Si", 0.0033, 0.5048, 0.9977], ["Si", 0.1658, 0.8402, 0.998], ["Si", 0.9983, 0.0021, 0.0006], ["Si", 0.1645, 0.3351, 0.9992], ["Si", 0.3315, 0.6682, 0.9991], ["Si", 0.3316, 0.1675, 0.0016], ["Si", 0.4982, 0.5043, 0.0014], ["Si", 0.6651, 0.8345, 0.0001], ["Si", 0.5023, 0.0028, 0.9985], ["Si", 0.668, 0.3365, 0.9996], ["Si", 0.8334, 0.6677, 0.9984], ["Si", 0.8317, 0.1687, 0.9997], ["C", 0.1674, 0.6723, 0.0126], ["C", 0.3346, 0.0023, 0.0135], ["C", 0.1659, 0.1695, 0.0143], ["C", 0.3304, 0.5013, 0.014], ["C", 0.4982, 0.834, 0.0136], ["C", 0.4995, 0.3361, 0.0139], ["C", 0.667, 0.6684, 0.0137], ["C", 0.8314, 0.0014, 0.0139], ["C", 0.6667, 0.1697, 0.0137], ["C", 0.8353, 0.5023, 0.0128], ["C", 0.9981, 0.8348, 0.0135], ["C", 0.9994, 0.3358, 0.0133], ["Si", 0.1668, 0.668, 0.0548], ["Si", 0.3335, 0.9998, 0.0553], ["Si", 0.1664, 0.1674, 0.0558], ["Si", 0.3324, 0.5001, 0.0557], ["Si", 0.4993, 0.8334, 0.0553], ["Si", 0.5, 0.3337, 0.0558], ["Si", 0.6671, 0.6672, 0.0556], ["Si", 0.8329, 0.0001, 0.0556], ["Si", 0.6668, 0.1672, 0.0554], ["Si", 0.8343, 0.5004, 0.0549], ["Si", 0.9996, 0.8332, 0.0552], ["Si", 0.9998, 0.334, 0.0552], ["C", 0.1667, 0.5, 0.0696], ["C", 0.3333, 0.8333, 0.0696], ["C", 0.1667, 1.0, 0.0696], ["C", 0.3333, 0.3333, 0.0696], ["C", 0.5, 0.6667, 0.0696], ["C", 0.5, 0.1667, 0.0696], ["C", 0.6667, 0.5, 0.0696], ["C", 0.8333, 0.8333, 0.0696], ["C", 0.6667, 1.0, 0.0696], ["C", 0.8333, 0.3333, 0.0696], ["C", 0.0, 0.6667, 0.0696], ["C", 0.0, 0.1667, 0.0696], ["Si", 0.1667, 0.5, 0.1115], ["Si", 0.3333, 0.8333, 0.1115], ["Si", 0.1667, 1.0, 0.1115], ["Si", 0.3333, 0.3333, 0.1115], ["Si", 0.5, 0.6667, 0.1115], ["Si", 0.5, 0.1667, 0.1115], ["Si", 0.6667, 0.5, 0.1115], ["Si", 0.8333, 0.8333, 0.1115], ["Si", 0.6667, 1.0, 0.1115], ["Si", 0.8333, 0.3333, 0.1115], ["Si", 0.0, 0.6667, 0.1115], ["Si", 0.0, 0.1667, 0.1115], ["C", 0.1667, 0.6667, 0.1254], ["C", 0.3333, 0.0, 0.1254], ["C", 0.1667, 0.1667, 0.1254], ["C", 0.3333, 0.5, 0.1254], ["C", 0.5, 0.8333, 0.1254], ["C", 0.5, 0.3333, 0.1254], ["C", 0.6667, 0.6667, 0.1254], ["C", 0.8333, 0.0, 0.1254], ["C", 0.6667, 0.1667, 0.1254], ["C", 0.8333, 0.5, 0.1254], ["C", 0.0, 0.8333, 0.1254], ["C", 0.0, 0.3333, 0.1254], ["Si", 0.1667, 0.6667, 0.1672], ["Si", 0.3333, 0.0, 0.1672], ["Si", 0.1667, 0.1667, 0.1672], ["Si", 0.3333, 0.5, 0.1672], ["Si", 0.5, 0.8333, 0.1672], ["Si", 0.5, 0.3333, 0.1672], ["Si", 0.6667, 0.6667, 0.1672], ["Si", 0.8333, 0.0, 0.1672], ["Si", 0.6667, 0.1667, 0.1672], ["Si", 0.8333, 0.5, 0.1672], ["Si", 0.0, 0.8333, 0.1672], ["Si", 0.0, 0.3333, 0.1672], ["C", 1.0, 0.5, 0.181], ["C", 0.1667, 0.8333, 0.181], ["C", 0.0, 0.0, 0.181], ["C", 0.1667, 0.3333, 0.181], ["C", 0.3333, 0.6667, 0.181], ["C", 0.3333, 0.1667, 0.181], ["C", 0.5, 0.5, 0.181], ["C", 0.6667, 0.8333, 0.181], ["C", 0.5, 1.0, 0.181], ["C", 0.6667, 0.3333, 0.181], ["C", 0.8333, 0.6667, 0.181], ["C", 0.8333, 0.1667, 0.181], ["Si", 1.0, 0.5, 0.223], ["Si", 0.1667, 0.8333, 0.223], ["Si", 0.0, 0.0, 0.223], ["Si", 0.1667, 0.3333, 0.223], ["Si", 0.3333, 0.6667, 0.223], ["Si", 0.3333, 0.1667, 0.223], ["Si", 0.5, 0.5, 0.223], ["Si", 0.6667, 0.8333, 0.223], ["Si", 0.5, 1.0, 0.223], ["Si", 0.6667, 0.3333, 0.223], ["Si", 0.8333, 0.6667, 0.223], ["Si", 0.8333, 0.1667, 0.223], ["C", 0.1667, 0.6667, 0.2369], ["C", 0.3333, 0.0, 0.2369], ["C", 0.1667, 0.1667, 0.2369], ["C", 0.3333, 0.5, 0.2369], ["C", 0.5, 0.8333, 0.2369], ["C", 0.5, 0.3333, 0.2369], ["C", 0.6667, 0.6667, 0.2369], ["C", 0.8333, 0.0, 0.2369], ["C", 0.6667, 0.1667, 0.2369], ["C", 0.8333, 0.5, 0.2369], ["C", 0.0, 0.8333, 0.2369], ["C", 0.0, 0.3333, 0.2369], ["H", 0.1667, 0.6667, 0.2606], ["H", 0.3333, 0.0, 0.2606], ["H", 0.1667, 0.1667, 0.2606], ["H", 0.3333, 0.5, 0.2606], ["H", 0.5, 0.8333, 0.2606], ["H", 0.5, 0.3333, 0.2606], ["H", 0.6667, 0.6667, 0.2606], ["H", 0.8333, 0.0, 0.2606], ["H", 0.6667, 0.1667, 0.2606], ["H", 0.8333, 0.5, 0.2606], ["H", 0.0, 0.8333, 0.2606], ["H", 0.0, 0.3333, 0.2606], ["O", 0.8303, 0.176, 0.6431], ["O", 0.5167, 0.7141, 0.6916], ["O", 0.5411, 0.1023, 0.7478], ["Ga", 0.3116, 0.3834, 0.7699], ["O", 0.6397, 0.6271, 0.9127], ["O", 0.9547, 0.14, 0.8152], ["Ga", 0.1466, 0.4879, 0.6629], ["Ga", 0.8356, 0.313, 0.9047], ["O", 0.9877, 0.5074, 0.7547], ["Ga", 0.2308, 0.8798, 0.6818], ["Ta", 0.3306, 0.7653, 0.7883], ["O", 0.011, 0.0203, 0.9646], ["Ga", 0.8096, 0.6259, 0.9244], ["Ga", 0.4869, 0.8259, 0.6627], ["O", 0.3313, 0.65, 0.9625], ["O", 0.4404, 0.433, 0.8012], ["O", 0.6472, 0.1552, 0.9105], ["Ga", 0.4963, 0.3412, 0.95], ["Ga", 0.8024, 0.3226, 0.6696], ["Ga", 0.9294, 0.9535, 0.9006], ["O", 0.3665, 0.1901, 0.6446], ["O", 0.4836, 0.1988, 0.8023], ["O", 0.6518, 0.7419, 0.8152], ["Ga", 0.51, 0.6813, 0.9407], ["O", 0.128, 0.9147, 0.8513], ["Ga", 0.6595, 0.0816, 0.7753], ["O", 0.3537, 0.5501, 0.9119], ["O", 0.7814, 0.0228, 0.7619], ["O", 0.6431, 0.8099, 0.6427], ["Ta", 0.1487, 0.8147, 0.8847], ["O", 0.0114, 0.3392, 0.9163], ["Ga", 0.045, 0.0353, 0.8339], ["O", 0.8265, 0.0305, 0.9169], ["Ga", 0.6317, 0.6549, 0.6692], ["O", 0.8323, 0.6684, 0.9628], ["O", 0.8197, 0.6671, 0.6432], ["O", 0.4662, 0.3137, 0.9099], ["O", 0.8303, 0.017, 0.6983], ["O", 0.4679, 0.1465, 0.8588], ["O", 0.002, 0.5028, 0.6421], ["O", 0.812, 0.4789, 0.9025], ["O", 0.2962, 0.0455, 0.7055], ["O", 0.1558, 0.3353, 0.9624], ["O", 0.2832, 0.9874, 0.9079], ["O", 0.0135, 0.0092, 0.7457], ["Ga", 0.6928, 0.8675, 0.8483], ["Ga", 0.7865, 0.7366, 0.7909], ["Ga", 0.8389, 0.2097, 0.8306], ["O", 0.0709, 0.745, 0.702], ["O", 0.853, 0.6066, 0.7997], ["O", 0.8291, 0.1593, 0.9634], ["Ga", 0.0258, 0.759, 0.8205], ["O", 0.0195, 0.5137, 0.962], ["Ga", 0.9047, 0.6729, 0.6791], ["O", 0.6562, 0.3423, 0.9634], ["O", 0.5157, 0.0073, 0.963], ["O", 0.4297, 0.5267, 0.7421], ["O", 0.5779, 0.4799, 0.6937], ["O", 0.4938, 0.5037, 0.9642], ["O", 0.6086, 0.2264, 0.688], ["O", 0.5139, 0.4982, 0.6423], ["Ga", 0.5251, 0.3289, 0.6657], ["Ga", 0.0257, 0.5516, 0.7168], ["O", 0.9898, 0.0248, 0.6436], ["O", 0.9645, 0.886, 0.8048], ["Ga", 0.4858, 0.068, 0.7083], ["O", 0.123, 0.3109, 0.7642], ["O", 0.1728, 0.7827, 0.7958], ["O", 0.6847, 0.3542, 0.641], ["O", 0.5246, 0.8366, 0.9164], ["Ga", 0.6557, 0.0061, 0.9379], ["O", 0.6567, 0.8308, 0.9638], ["Ga", 0.3747, 0.6378, 0.7197], ["O", 0.6558, 0.4189, 0.7552], ["Ga", 0.8333, 0.8905, 0.7263], ["O", 0.1971, 0.5648, 0.7007], ["O", 0.1607, 0.84, 0.6444], ["O", 0.4056, 0.4384, 0.8568], ["Ta", 0.9746, 0.149, 0.6738], ["O", 0.7352, 0.7248, 0.7514], ["O", 0.1871, 0.6718, 0.9031], ["Ga", 0.612, 0.5424, 0.7327], ["O", 0.972, 0.7974, 0.906], ["O", 0.1392, 0.1936, 0.6954], ["O", 0.495, 0.9465, 0.8007], ["O", 0.1049, 0.104, 0.9142], ["O", 0.332, 0.1749, 0.9642], ["Ga", 0.4727, 0.144, 0.9002], ["O", 0.3383, 0.8446, 0.862], ["Ga", 0.4978, 0.2386, 0.7636], ["Ga", 0.8155, 0.4848, 0.8603], ["O", 0.9674, 0.3225, 0.6863], ["O", 0.3343, 0.2345, 0.7509], ["O", 0.3528, 0.7474, 0.7487], ["O", 0.7758, 0.2628, 0.7947], ["O", 0.3219, 0.6602, 0.6431], ["O", 0.8599, 0.4919, 0.6931], ["Ga", 0.4866, 0.9991, 0.842], ["O", 0.2351, 0.1798, 0.8311], ["O", 0.1533, 0.3366, 0.6435], ["O", 0.6405, 0.431, 0.8449], ["O", 0.9934, 0.6486, 0.8548], ["O", 0.325, 0.6124, 0.808], ["Ga", 0.3823, 0.7287, 0.8898], ["O", 0.6766, 0.0336, 0.844], ["O", 0.1659, 0.864, 0.9625], ["O", 0.4011, 0.8816, 0.6934], ["O", 0.507, 0.9846, 0.6419], ["O", 0.8562, 0.3307, 0.8607], ["O", 0.7975, 0.7488, 0.6959], ["Ga", 0.1719, 0.0178, 0.9425], ["Ga", 0.9762, 0.1334, 0.7729], ["Ga", 0.8278, 0.4531, 0.7758], ["O", 0.8816, 0.9391, 0.8608], ["Ga", 0.4648, 0.5877, 0.8283], ["O", 0.511, 0.7242, 0.8605], ["Ga", 0.4719, 0.4846, 0.8944], ["Ga", 0.9955, 0.1761, 0.9398], ["Ta", 0.4395, 0.2907, 0.833], ["Ga", 0.1601, 0.5065, 0.9381], ["Ga", 0.1884, 0.1132, 0.7252]]}, "structure_after_r2scan": {"lattice_angstrom": [[9.228, 5.328, 0.0], [-9.228, 5.328, 0.0], [0.0, 0.0, 45.17]], "sites_fractional": [["Si", 0.0018, 0.5017, 0.6063], ["Si", 0.1682, 0.8369, 0.6082], ["Si", 0.9985, 0.0038, 0.6081], ["Si", 0.1644, 0.3315, 0.607], ["Si", 0.333, 0.667, 0.6051], ["Si", 0.3393, 0.1704, 0.6087], ["Si", 0.502, 0.4995, 0.6062], ["Si", 0.6649, 0.8297, 0.6062], ["Si", 0.5016, 0.9981, 0.6068], ["Si", 0.6694, 0.3358, 0.605], ["Si", 0.833, 0.6666, 0.6073], ["Si", 0.8309, 0.1675, 0.6069], ["C", 0.1674, 0.6695, 0.5929], ["C", 0.335, 0.0016, 0.594], ["C", 0.1688, 0.167, 0.5943], ["C", 0.3326, 0.4986, 0.5934], ["C", 0.5001, 0.8316, 0.5921], ["C", 0.5018, 0.3344, 0.5923], ["C", 0.6679, 0.6663, 0.5925], ["C", 0.8311, 1.0, 0.5935], ["C", 0.6663, 0.1671, 0.5927], ["C", 0.8365, 0.5028, 0.5927], ["C", 0.9999, 0.8358, 0.5946], ["C", 0.9993, 0.3329, 0.5927], ["Si", 0.1666, 0.6675, 0.551], ["Si", 0.3335, 0.0004, 0.5517], ["Si", 0.1672, 0.1666, 0.5517], ["Si", 0.333, 0.4993, 0.5511], ["Si", 0.4999, 0.8329, 0.5507], ["Si", 0.4999, 0.3331, 0.5508], ["Si", 0.6671, 0.6665, 0.5509], ["Si", 0.8328, 0.9999, 0.5513], ["Si", 0.6665, 0.1665, 0.5509], ["Si", 0.8342, 0.5009, 0.5509], ["Si", 0.9999, 0.834, 0.5518], ["Si", 0.9997, 0.333, 0.551], ["C", 0.1667, 0.5, 0.5371], ["C", 0.3333, 0.8333, 0.5371], ["C", 0.1667, 1.0, 0.5371], ["C", 0.3333, 0.3333, 0.5371], ["C", 0.5, 0.6667, 0.5371], ["C", 0.5, 0.1667, 0.5371], ["C", 0.6667, 0.5, 0.5371], ["C", 0.8333, 0.8333, 0.5371], ["C", 0.6667, 1.0, 0.5371], ["C", 0.8333, 0.3333, 0.5371], ["C", 0.0, 0.6667, 0.5371], ["C", 0.0, 0.1667, 0.5371], ["Si", 0.1667, 0.5, 0.4952], ["Si", 0.3333, 0.8333, 0.4952], ["Si", 0.1667, 1.0, 0.4952], ["Si", 0.3333, 0.3333, 0.4952], ["Si", 0.5, 0.6667, 0.4952], ["Si", 0.5, 0.1667, 0.4952], ["Si", 0.6667, 0.5, 0.4952], ["Si", 0.8333, 0.8333, 0.4952], ["Si", 0.6667, 1.0, 0.4952], ["Si", 0.8333, 0.3333, 0.4952], ["Si", 0.0, 0.6667, 0.4952], ["Si", 0.0, 0.1667, 0.4952], ["C", 0.1667, 0.6667, 0.4812], ["C", 0.3333, 0.0, 0.4812], ["C", 0.1667, 0.1667, 0.4812], ["C", 0.3333, 0.5, 0.4812], ["C", 0.5, 0.8333, 0.4812], ["C", 0.5, 0.3333, 0.4812], ["C", 0.6667, 0.6667, 0.4812], ["C", 0.8333, 0.0, 0.4812], ["C", 0.6667, 0.1667, 0.4812], ["C", 0.8333, 0.5, 0.4812], ["C", 0.0, 0.8333, 0.4812], ["C", 0.0, 0.3333, 0.4812], ["Si", 0.1667, 0.6667, 0.4395], ["Si", 0.3333, 0.0, 0.4395], ["Si", 0.1667, 0.1667, 0.4395], ["Si", 0.3333, 0.5, 0.4395], ["Si", 0.5, 0.8333, 0.4395], ["Si", 0.5, 0.3333, 0.4395], ["Si", 0.6667, 0.6667, 0.4395], ["Si", 0.8333, 0.0, 0.4395], ["Si", 0.6667, 0.1667, 0.4395], ["Si", 0.8333, 0.5, 0.4395], ["Si", 0.0, 0.8333, 0.4395], ["Si", 0.0, 0.3333, 0.4395], ["C", 1.0, 0.5, 0.4257], ["C", 0.1667, 0.8333, 0.4257], ["C", 0.0, 0.0, 0.4257], ["C", 0.1667, 0.3333, 0.4257], ["C", 0.3333, 0.6667, 0.4257], ["C", 0.3333, 0.1667, 0.4257], ["C", 0.5, 0.5, 0.4257], ["C", 0.6667, 0.8333, 0.4257], ["C", 0.5, 1.0, 0.4257], ["C", 0.6667, 0.3333, 0.4257], ["C", 0.8333, 0.6667, 0.4257], ["C", 0.8333, 0.1667, 0.4257], ["Si", 1.0, 0.5, 0.3837], ["Si", 0.1667, 0.8333, 0.3837], ["Si", 0.0, 0.0, 0.3837], ["Si", 0.1667, 0.3333, 0.3837], ["Si", 0.3333, 0.6667, 0.3837], ["Si", 0.3333, 0.1667, 0.3837], ["Si", 0.5, 0.5, 0.3837], ["Si", 0.6667, 0.8333, 0.3837], ["Si", 0.5, 1.0, 0.3837], ["Si", 0.6667, 0.3333, 0.3837], ["Si", 0.8333, 0.6667, 0.3837], ["Si", 0.8333, 0.1667, 0.3837], ["C", 0.1667, 0.6667, 0.3698], ["C", 0.3333, 0.0, 0.3698], ["C", 0.1667, 0.1667, 0.3698], ["C", 0.3333, 0.5, 0.3698], ["C", 0.5, 0.8333, 0.3698], ["C", 0.5, 0.3333, 0.3698], ["C", 0.6667, 0.6667, 0.3698], ["C", 0.8333, 0.0, 0.3698], ["C", 0.6667, 0.1667, 0.3698], ["C", 0.8333, 0.5, 0.3698], ["C", 0.0, 0.8333, 0.3698], ["C", 0.0, 0.3333, 0.3698], ["H", 0.1667, 0.6667, 0.3461], ["H", 0.3333, 0.0, 0.3461], ["H", 0.1667, 0.1667, 0.3461], ["H", 0.3333, 0.5, 0.3461], ["H", 0.5, 0.8333, 0.3461], ["H", 0.5, 0.3333, 0.3461], ["H", 0.6667, 0.6667, 0.3461], ["H", 0.8333, 0.0, 0.3461], ["H", 0.6667, 0.1667, 0.3461], ["H", 0.8333, 0.5, 0.3461], ["H", 0.0, 0.8333, 0.3461], ["H", 0.0, 0.3333, 0.3461], ["Si", 0.0014, 0.5006, 0.9981], ["Si", 0.1655, 0.8358, 0.9986], ["Si", 0.9982, 0.9988, 0.0012], ["Si", 0.1638, 0.3313, 0.9998], ["Si", 0.3307, 0.6637, 0.9992], ["Si", 0.3309, 0.1638, 0.002], ["Si", 0.4979, 0.5001, 0.0016], ["Si", 0.6642, 0.8303, 0.0005], ["Si", 0.5017, 0.9989, 0.9985], ["Si", 0.668, 0.3337, 0.9997], ["Si", 0.8335, 0.6648, 0.9988], ["Si", 0.8312, 0.1646, 0.9997], ["C", 0.1667, 0.6683, 0.0125], ["C", 0.3344, 0.9991, 0.0135], ["C", 0.1657, 0.1665, 0.0144], ["C", 0.3305, 0.498, 0.014], ["C", 0.4974, 0.8305, 0.0135], ["C", 0.4991, 0.3327, 0.0138], ["C", 0.6666, 0.665, 0.0137], ["C", 0.8309, 0.998, 0.0139], ["C", 0.6663, 0.1667, 0.0134], ["C", 0.8346, 0.4995, 0.013], ["C", 0.9981, 0.8318, 0.0137], ["C", 0.9985, 0.3324, 0.0133], ["Si", 0.1668, 0.6673, 0.0549], ["Si", 0.3337, 0.9993, 0.0554], ["Si", 0.1664, 0.1669, 0.056], ["Si", 0.3324, 0.4996, 0.0558], ["Si", 0.4989, 0.8327, 0.0553], ["Si", 0.4999, 0.3331, 0.0559], ["Si", 0.667, 0.6666, 0.0557], ["Si", 0.8326, 0.9994, 0.0557], ["Si", 0.6668, 0.1668, 0.0553], ["Si", 0.8341, 0.4999, 0.0551], ["Si", 0.9995, 0.8326, 0.0554], ["Si", 0.9994, 0.3332, 0.0553], ["C", 0.1667, 0.5, 0.0696], ["C", 0.3333, 0.8333, 0.0696], ["C", 0.1667, 1.0, 0.0696], ["C", 0.3333, 0.3333, 0.0696], ["C", 0.5, 0.6667, 0.0696], ["C", 0.5, 0.1667, 0.0696], ["C", 0.6667, 0.5, 0.0696], ["C", 0.8333, 0.8333, 0.0696], ["C", 0.6667, 1.0, 0.0696], ["C", 0.8333, 0.3333, 0.0696], ["C", 0.0, 0.6667, 0.0696], ["C", 0.0, 0.1667, 0.0696], ["Si", 0.1667, 0.5, 0.1115], ["Si", 0.3333, 0.8333, 0.1115], ["Si", 0.1667, 1.0, 0.1115], ["Si", 0.3333, 0.3333, 0.1115], ["Si", 0.5, 0.6667, 0.1115], ["Si", 0.5, 0.1667, 0.1115], ["Si", 0.6667, 0.5, 0.1115], ["Si", 0.8333, 0.8333, 0.1115], ["Si", 0.6667, 1.0, 0.1115], ["Si", 0.8333, 0.3333, 0.1115], ["Si", 0.0, 0.6667, 0.1115], ["Si", 0.0, 0.1667, 0.1115], ["C", 0.1667, 0.6667, 0.1254], ["C", 0.3333, 0.0, 0.1254], ["C", 0.1667, 0.1667, 0.1254], ["C", 0.3333, 0.5, 0.1254], ["C", 0.5, 0.8333, 0.1254], ["C", 0.5, 0.3333, 0.1254], ["C", 0.6667, 0.6667, 0.1254], ["C", 0.8333, 0.0, 0.1254], ["C", 0.6667, 0.1667, 0.1254], ["C", 0.8333, 0.5, 0.1254], ["C", 0.0, 0.8333, 0.1254], ["C", 0.0, 0.3333, 0.1254], ["Si", 0.1667, 0.6667, 0.1672], ["Si", 0.3333, 0.0, 0.1672], ["Si", 0.1667, 0.1667, 0.1672], ["Si", 0.3333, 0.5, 0.1672], ["Si", 0.5, 0.8333, 0.1672], ["Si", 0.5, 0.3333, 0.1672], ["Si", 0.6667, 0.6667, 0.1672], ["Si", 0.8333, 0.0, 0.1672], ["Si", 0.6667, 0.1667, 0.1672], ["Si", 0.8333, 0.5, 0.1672], ["Si", 0.0, 0.8333, 0.1672], ["Si", 0.0, 0.3333, 0.1672], ["C", 1.0, 0.5, 0.181], ["C", 0.1667, 0.8333, 0.181], ["C", 0.0, 0.0, 0.181], ["C", 0.1667, 0.3333, 0.181], ["C", 0.3333, 0.6667, 0.181], ["C", 0.3333, 0.1667, 0.181], ["C", 0.5, 0.5, 0.181], ["C", 0.6667, 0.8333, 0.181], ["C", 0.5, 1.0, 0.181], ["C", 0.6667, 0.3333, 0.181], ["C", 0.8333, 0.6667, 0.181], ["C", 0.8333, 0.1667, 0.181], ["Si", 1.0, 0.5, 0.223], ["Si", 0.1667, 0.8333, 0.223], ["Si", 0.0, 0.0, 0.223], ["Si", 0.1667, 0.3333, 0.223], ["Si", 0.3333, 0.6667, 0.223], ["Si", 0.3333, 0.1667, 0.223], ["Si", 0.5, 0.5, 0.223], ["Si", 0.6667, 0.8333, 0.223], ["Si", 0.5, 1.0, 0.223], ["Si", 0.6667, 0.3333, 0.223], ["Si", 0.8333, 0.6667, 0.223], ["Si", 0.8333, 0.1667, 0.223], ["C", 0.1667, 0.6667, 0.2369], ["C", 0.3333, 0.0, 0.2369], ["C", 0.1667, 0.1667, 0.2369], ["C", 0.3333, 0.5, 0.2369], ["C", 0.5, 0.8333, 0.2369], ["C", 0.5, 0.3333, 0.2369], ["C", 0.6667, 0.6667, 0.2369], ["C", 0.8333, 0.0, 0.2369], ["C", 0.6667, 0.1667, 0.2369], ["C", 0.8333, 0.5, 0.2369], ["C", 0.0, 0.8333, 0.2369], ["C", 0.0, 0.3333, 0.2369], ["H", 0.1667, 0.6667, 0.2606], ["H", 0.3333, 0.0, 0.2606], ["H", 0.1667, 0.1667, 0.2606], ["H", 0.3333, 0.5, 0.2606], ["H", 0.5, 0.8333, 0.2606], ["H", 0.5, 0.3333, 0.2606], ["H", 0.6667, 0.6667, 0.2606], ["H", 0.8333, 0.0, 0.2606], ["H", 0.6667, 0.1667, 0.2606], ["H", 0.8333, 0.5, 0.2606], ["H", 0.0, 0.8333, 0.2606], ["H", 0.0, 0.3333, 0.2606], ["O", 0.83, 0.1746, 0.6438], ["O", 0.5201, 0.7078, 0.6916], ["O", 0.5386, 0.0854, 0.7475], ["Ga", 0.3145, 0.3681, 0.7699], ["O", 0.6478, 0.6072, 0.9123], ["O", 0.9519, 0.1125, 0.8157], ["Ga", 0.166, 0.5003, 0.66], ["Ga", 0.8353, 0.2908, 0.905], ["O", 0.9798, 0.4722, 0.7524], ["Ga", 0.2221, 0.8562, 0.6818], ["Ta", 0.3331, 0.743, 0.7876], ["O", 0.0126, 0.0152, 0.965], ["Ga", 0.8126, 0.6034, 0.9259], ["Ga", 0.4943, 0.8251, 0.6626], ["O", 0.3285, 0.6403, 0.9624], ["O", 0.442, 0.4092, 0.8013], ["O", 0.6475, 0.1362, 0.9107], ["Ga", 0.4953, 0.3328, 0.9499], ["Ga", 0.7815, 0.2994, 0.6703], ["Ga", 0.9292, 0.9346, 0.902], ["O", 0.3594, 0.1862, 0.6446], ["O", 0.4815, 0.1796, 0.8021], ["O", 0.6602, 0.7173, 0.8161], ["Ga", 0.5064, 0.6661, 0.9415], ["O", 0.1298, 0.8888, 0.8515], ["Ga", 0.6558, 0.0604, 0.7746], ["O", 0.3624, 0.5349, 0.9114], ["O", 0.7802, 0.0035, 0.7614], ["O", 0.6464, 0.8084, 0.6429], ["Ta", 0.1497, 0.7949, 0.8863], ["O", 0.0128, 0.3252, 0.9168], ["Ga", 0.0459, 0.0088, 0.8347], ["O", 0.828, 0.015, 0.9175], ["Ga", 0.6362, 0.6506, 0.6687], ["O", 0.8337, 0.666, 0.963], ["O", 0.8164, 0.6604, 0.6439], ["O", 0.467, 0.2957, 0.9099], ["O", 0.8326, 0.0036, 0.6983], ["O", 0.4692, 0.1226, 0.859], ["O", 0.0091, 0.5035, 0.6429], ["O", 0.8164, 0.4586, 0.9033], ["O", 0.2805, 0.019, 0.7064], ["O", 0.1547, 0.3288, 0.9628], ["O", 0.2846, 0.9697, 0.908], ["O", 0.0122, 0.9912, 0.7461], ["Ga", 0.6964, 0.8444, 0.8486], ["Ga", 0.7923, 0.7129, 0.7909], ["Ga", 0.8368, 0.185, 0.8305], ["O", 0.068, 0.7069, 0.6998], ["O", 0.8553, 0.5804, 0.7997], ["O", 0.8286, 0.1504, 0.9633], ["Ga", 0.0287, 0.7326, 0.8214], ["O", 0.0129, 0.5056, 0.9622], ["Ga", 0.8997, 0.6515, 0.6793], ["O", 0.6576, 0.3402, 0.9633], ["O", 0.5147, 0.9995, 0.9629], ["O", 0.4321, 0.5122, 0.7424], ["O", 0.5725, 0.4706, 0.6936], ["O", 0.4935, 0.4964, 0.9642], ["O", 0.591, 0.2118, 0.6885], ["O", 0.5117, 0.4953, 0.6425], ["Ga", 0.5176, 0.3231, 0.6652], ["Ga", 0.0065, 0.4934, 0.7133], ["O", 0.9891, 0.0248, 0.6441], ["O", 0.9684, 0.8602, 0.8055], ["Ga", 0.4729, 0.0512, 0.7084], ["O", 0.124, 0.2906, 0.7664], ["O", 0.1708, 0.7487, 0.7966], ["O", 0.678, 0.346, 0.6414], ["O", 0.5258, 0.8202, 0.9163], ["Ga", 0.654, 0.9885, 0.9389], ["O", 0.6537, 0.8225, 0.964], ["Ga", 0.3752, 0.6194, 0.7189], ["O", 0.6553, 0.4023, 0.7552], ["Ga", 0.8312, 0.8761, 0.7267], ["O", 0.1969, 0.5349, 0.6999], ["O", 0.1603, 0.837, 0.6442], ["O", 0.4082, 0.4181, 0.8565], ["Ta", 0.973, 0.1454, 0.6746], ["O", 0.7365, 0.708, 0.7521], ["O", 0.1881, 0.6521, 0.9044], ["Ga", 0.6157, 0.5285, 0.7323], ["O", 0.9757, 0.7788, 0.9068], ["O", 0.1354, 0.1889, 0.6969], ["O", 0.4944, 0.9254, 0.8005], ["O", 0.1057, 0.087, 0.9142], ["O", 0.3313, 0.1688, 0.9644], ["Ga", 0.4738, 0.1256, 0.9008], ["O", 0.3384, 0.8194, 0.8624], ["Ga", 0.4972, 0.2229, 0.7636], ["Ga", 0.8166, 0.4614, 0.8611], ["O", 0.9438, 0.304, 0.6905], ["O", 0.3341, 0.2179, 0.7505], ["O", 0.3553, 0.7303, 0.7479], ["O", 0.7741, 0.2385, 0.7946], ["O", 0.3291, 0.6638, 0.6425], ["O", 0.8387, 0.4683, 0.6934], ["Ga", 0.4865, 0.9734, 0.8426], ["O", 0.2349, 0.1553, 0.8332], ["O", 0.1507, 0.3335, 0.6441], ["O", 0.6401, 0.4075, 0.8465], ["O", 0.9944, 0.6233, 0.8556], ["O", 0.3355, 0.593, 0.8067], ["Ga", 0.3844, 0.7064, 0.8899], ["O", 0.6765, 0.0085, 0.8441], ["O", 0.1654, 0.855, 0.9629], ["O", 0.3972, 0.8674, 0.6931], ["O", 0.5108, 0.9833, 0.6423], ["O", 0.8544, 0.3052, 0.8608], ["O", 0.7984, 0.7345, 0.6969], ["Ga", 0.1733, 0.0088, 0.9434], ["Ga", 0.9748, 0.1127, 0.7735], ["Ga", 0.8275, 0.4295, 0.7749], ["O", 0.8841, 0.9175, 0.8619], ["Ga", 0.4708, 0.5664, 0.828], ["O", 0.5147, 0.7022, 0.8605], ["Ga", 0.4805, 0.4703, 0.8938], ["Ga", 0.9952, 0.1634, 0.9406], ["Ta", 0.4393, 0.2673, 0.8339], ["Ga", 0.1527, 0.4946, 0.9396], ["Ga", 0.1845, 0.1004, 0.7251]]}, "definitions": "The barrier for holes is the channel's valence edge less the insulator's, and that for electrons is the insulator's conduction edge less the channel's. By our own rule, the glass's valence edge passes over one filled level for every 20 anions, which in oxides usually puts it 0.2 to 0.7 eV under the highest, and with nitrogen can put it further. Its conduction edge passes over up to as many empty levels that are spread over fewer than ten atoms.", "run_times": ["r²SCAN and HSE06 on the channel's crystal (8 atoms): 8 s on 16 vCPUs (Intel Xeon).", "melt, quench and vibrations of the glass with PET-MAD, 6 runs (120 atoms): 2,611 to 5,065 s each on 4 vCPUs (AMD EPYC).", "r²SCAN relaxation of the glass in the DFT code, 6 runs (120 atoms): 136 to 478 s each on 16 vCPUs (AMD EPYC, Intel Xeon).", "levels of the glass in the DFT code, once with HSE06 and twice with dielectric-dependent PBE0, 6 runs (120 atoms): 366 to 683 s each on 16 vCPUs (AMD EPYC).", "melt and quench of the insulator on the channel with PET-MAD, 10 runs (289 atoms): 728 to 1,948 s each on 16 vCPUs (AMD EPYC, Intel Xeon).", "r²SCAN relaxation of the stack in the DFT code, 10 runs (385 atoms): 192 to 525 s each on 16 vCPUs (AMD EPYC, Intel Xeon)."]}